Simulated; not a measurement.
{"formula": "MgCoFeO4", "space_group": "P4_122", "property": "Bader charges", "method": {"name": "r²SCAN+U (U = 2.3 eV on Co and 2.5 eV on Fe), with Bader's analysis of the density", "program": "our DFT code", "known_error": "In our tests on over 100 crystals, our DFT code's and VASP's mean charges of an element differed by 0.01 e in the median, and by about 0.3 e at most, in perchlorates, where our DFT code's match a calculation with all the electrons."}, "notes": ["Sites are numbered by element in the order of the structure's list, and are given only where an element's atoms differ by 0.05 e or more.", "A Bader charge is not an oxidation state: in a salt it's usually smaller, and in an alloy it also counts how the atoms share the space.", "Our own script averages the atoms' charges, and gives any maximum of the density on a bond between two like atoms of a non-metal or metalloid to those atoms.", "The remaining notes are on the crystal's structure and ground state.", "In our tests on oxides, the gap in r²SCAN with a U missed measured ones by 0.5 eV on average, and was about as often too wide as too narrow.", "r²SCAN+U can choose the wrong magnetic order, or give one to a crystal that really has none."], "structure": {"cell": {"a": 5.863, "c": 8.256}, "sites": [["Mg", "4c", 0.2473, 0.2473, 0.375], ["Co", "4a", 0, 0.2434, 0], ["Fe", "4b", 0.5, 0.2425, 0], ["O", "8d", 0.0192, 0.2391, 0.7672], ["O", "8d", 0.24, 0.4721, 0.9948]], "relaxed_in": "r²SCAN+U (U = 2.3 eV on Co and 2.5 eV on Fe)", "starting_structure": "a calculated one from the Open Quantum Materials Database"}, "values": {"mean_charges_e": {"Mg": 1.75, "Co": 1.52, "Fe": 1.92, "O": -1.3}, "charges_of_unlike_sites_e": {"O1": -1.26, "O2": -1.34}, "mean_basin_volumes_Å3": {"Mg": 5.2, "Co": 7.3, "Fe": 7.5, "O": 12.8}}, "ground_state": {"method": "r²SCAN+U", "program": "our DFT code", "energy_above_hull_meV_per_atom": 34, "magnetic_order": "antiferromagnetic"}, "run_times": {"this_property": ["Our DFT code, r²SCAN+U single point with Bader charges, with its SCF unconverged (56 atoms, 96 k-points, spin-polarised): 43 min on 16 vCPUs (Intel Xeon).", "Our DFT code, r²SCAN+U single point with Bader charges (56 atoms, 96 k-points, spin-polarised): 17 min on 32 vCPUs (Intel Xeon).", "Together these used 21 vCPU-hours."]}}